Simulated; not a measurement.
{"formula": "BiTa7O19", "space_group": "P6_322", "property": "electronic permittivity and Born charges", "method": {"name": "HSE06 perturbation theory, with the ions held, on the structure from r²SCAN", "program": "dft", "known_error": "In our tests of HSE06 on 19 crystals without moments, the electronic permittivity was typically 2% from the measured one, and at worst 35% too low."}, "notes": ["The indices and the reflectance, at normal incidence, hold well below the gap and above the vibrations, and the polarisability is by Clausius and Mossotti's relation. A single permittivity is a mean over directions, and the single index and the reflectance follow from the mean electronic permittivity. The principal indices are listed lowest first, and the birefringence is their spread.", "Tensors have x along a and y in the plane of a and b, and a Born tensor is that of the atom at its site's listed position, with a row for each direction of the field. An element's sites are numbered in the structure's order.", "The structure's stability wasn't tested in HSE06.", "The values leave out spin–orbit coupling.", "The remaining notes are on the crystal's structure and ground state.", "With spin–orbit coupling a gap in r²SCAN is usually too narrow, so it needn't be nearer the real one than the gap without."], "caution": "The crystal's structure or ground state is in some doubt; see the notes after the results.", "values": {"electronic_permittivity": 5.02, "refractive_index": 2.24, "principal_refractive_indices": [2.227, 2.227, 2.266], "birefringence": 0.039, "reflectance_below_the_gap": 0.146, "electronic_polarisability_Å3_per_formula_unit": 46.3, "electronic_permittivity_tensor": [[4.96, 0, 0], [0, 4.96, 0], [0, 0, 5.13]], "born_charges_e": [{"site": "Bi", "mean": 4.97, "tensor": [[4.89, 0, 0], [0, 4.89, 0], [0, 0, 5.12]]}, {"site": "Ta1", "mean": 7.33, "tensor": [[7.06, 0, 0], [0, 7.06, 0], [0, 0, 7.86]]}, {"site": "Ta2", "mean": 7.34, "tensor": [[7.13, 0.35, 0.18], [0.39, 7.13, -0.71], [-0.07, -0.04, 7.75]]}, {"site": "O1", "mean": -2.85, "tensor": [[-3.33, 0.17, 0], [-0.17, -3.33, 0], [0, 0, -1.88]]}, {"site": "O2", "mean": -2.99, "tensor": [[-3.72, -0.18, 0], [0.18, -3.72, 0], [0, 0, -1.54]]}, {"site": "O3", "mean": -2.94, "tensor": [[-1.12, 0, 0], [0, -1.22, -0.42], [0, 0.13, -6.47]]}, {"site": "O4", "mean": -2.87, "tensor": [[-4.62, -1.31, -0.02], [-1.27, -2.89, 0.07], [-0.07, 0.04, -1.1]]}, {"site": "O5", "mean": -3.1, "tensor": [[-2.87, -1.21, 0.01], [-1.06, -1.99, 1.13], [0.09, 1.13, -4.43]]}]}, "structure": {"cell": {"a": 6.237, "c": 20.11}, "sites": [["Bi", "2c", "1/3", "2/3", 0.25], ["Ta", "2d", "1/3", "2/3", 0.75], ["Ta", "12i", 0.0026, 0.3597, 0.9059], ["O", "4f", "1/3", "2/3", 0.1125], ["O", "4f", "1/3", "2/3", 0.5907], ["O", "6g", 0.3968, 0, 0], ["O", "12i", 0.0024, 0.2459, 0.4036], ["O", "12i", 0.0478, 0.4302, 0.8065]], "relaxed_in": "r²SCAN", "starting_structure": "a calculated one from the Materials Project"}, "ground_state": {"method": "r²SCAN", "program": "dft", "energy_above_hull_meV_per_atom": 9, "magnetic_order": "none"}, "notes_on_the_results": {"notes": ["The remaining notes are on the crystal's structure and ground state.", "In a separate calculation of its elastic constants at 0 K, a strain lowered the structure's energy, so it came out mechanically unstable. These values are for it undistorted.", "The crystal lies 9 meV per atom above another structure of this formula, a measured one (COD 1561859) in space group P-6c2.", "The ground state's band edges weren't searched for again with spin–orbit coupling, so its gap with that may be too wide.", "Without spin–orbit coupling, a wide gap in r²SCAN of an oxide of Bi is typically within about 10% of the measured edge of absorption."]}, "run_times": {"this_property": ["HSE06 single point (54 atoms, 9 k-points): 91 s on 16 vCPUs (Intel Xeon).", "HSE06 DFPT permittivity and Born charges with their ground state (54 atoms, 9 k-points, further k-points of its own for the field's response): 3.9 min on 32 vCPUs (Intel Xeon).", "Together these used 2.5 vCPU-hours."]}}